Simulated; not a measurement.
{"formula": "NaMnS2", "space_group": "Pmn2_1", "property": "refractive index and optical absorption", "method": {"name": "r²SCAN by independent particles, moved to HSE06's gap, without excitons, local fields, phonons or spin–orbit coupling", "program": "dft", "known_error": "We have no test on magnets, and in our tests on 54 other crystals with direct gaps over 1.2 eV, it missed the refractive index measured below the gap by 3% on average."}, "notes": ["HSE06 can hold up moments and open a false gap in a compound that is really a metal, as many with one d electron or a mixed valence are.", "The onsets share the error of HSE06's gap. In our tests on 44 magnetic insulators of 3d metals, HSE06 missed the measured gap, mostly an edge of absorption, by 0.7 eV on average, and was usually too wide.", "The remaining notes are on the crystal's structure and ground state.", "r²SCAN can choose the wrong magnetic order, or give one to a crystal that really has none."], "caution": "Some of these results are doubtful; see the notes after them.", "structure": {"cell": {"a": 3.44, "b": 7.659, "c": 5.774}, "sites": [["Na", "2a", 0, 0.1265, 0], ["Mn", "2a", 0, 0.6213, 0.0092], ["S", "2a", 0, 0.1698, 0.4937], ["S", "2a", 0, 0.5841, 0.4512]], "relaxed_in": "r²SCAN", "starting_structure": "a guess, made by putting other elements into another crystal's structure, and relaxing or resizing it with learned potentials"}, "values": {"refractive_index_at_long_wavelengths": 2.65, "electronic_permittivity": 7.02, "refractive_index_at_589_nm": 3.08, "refractive_index_at_589_nm_by_polarisation": {"along a": 3.69, "along b": 2.93, "along c": 2.51}, "birefringence_at_long_wavelengths": 0.599, "birefringence_at_589_nm": 1.174, "abbe_number": null, "onset_of_direct_absorption_at_1_per_μm_eV": 1.57, "onset_above_band_gap_eV": 0.33, "onset_of_direct_absorption_at_10_per_μm_eV": 2.38, "direct_absorption_at_589_nm_per_μm": 4.4, "efficiency_of_an_ideal_solar_cell_0.5_μm_thick_by_direct_absorption_percent": 23.6}, "ground_state": {"method": "r²SCAN", "program": "dft", "energy_above_hull_meV_per_atom": 0, "magnetic_order": "antiferromagnetic"}, "notes_on_the_results": {"notes": ["Every transition is moved up by 0.65 eV, which makes the least direct gap 1.29 eV, as in HSE06. The band gap in HSE06 is 1.24 eV, and without phonons nothing is absorbed between the two.", "The transition across r²SCAN's least direct gap is forbidden or nearly so: its Kane energy 2|p|²/m is under 0.01 eV. The first transition at that point whose mean Kane energy is 1 eV or more lies 2.41 eV higher.", "Some polarisation reaches 1 per μm at 1.48 eV, and at 1.64 eV all of them do, a spread of 0.16 eV. By axis, it is first reached at 1.51 eV along a, 1.64 eV along b and 1.54 eV along c.", "Up to 8 eV, the mean ε₂, smoothed by 0.1 eV, has peaks of 7.6 at 3.6 eV and 7.0 at 4.2 eV.", "Light of 589 nm lies above the direct gap, so the index there is the real part of a complex one, which we haven't tested and which can change fast with the wavelength. The mean index rises by 0.3446 from 656 to 486 nm, for an Abbe number of 6.0, which doesn't count, since the crystal absorbs at or near those wavelengths.", "Sunlight (AM1.5G) offers 38.0 mA/cm² above the band gap of 1.24 eV, of which a film 500 nm thick on a mirror, with no reflection at its front, absorbs 27.4 by direct transitions. With only the radiative loss of a perfect absorber with that gap, a film's efficiency would be 23.6%. That is as uncertain as the absorption near the edge.", "The shift exceeds the gap that it corrects, so the strength of the absorption near the edge is uncertain. Where that absorption is strong, the index is uncertain too, even at long wavelengths. In a magnet one shift for all transitions is crude, and those within an ion's own shell, which colour many such crystals, are missing. Its magnetic order, with its orbitals, has less symmetry than the given structure, and so adds to any difference between polarisations. Domains, or warmth, would average that part out.", "The order of its spins splits polarisations that the given structure makes alike, so the spread of the onsets is unsure, and the birefringence may owe something to that order.", "The remaining notes are on the crystal's structure and ground state.", "Without a U, the gap in r²SCAN of a compound with moments on an open d shell can be several times too narrow."]}, "run_times": {"this_property": ["HSE06 single point with band energies (16 atoms, 3×3×3 k-mesh, bands at 6 k-points, spin-polarised): 47 s on 16 vCPUs (Intel Xeon).", "r²SCAN single point with independent-particle optics (16 atoms, 144 k-points, 72-point k-mesh for the optics, 152 bands, k·p interpolation between the k-points, spin-polarised): 2.0 min on 16 vCPUs (Intel Xeon).", "r²SCAN single point with independent-particle optics (16 atoms, 144 k-points, 1 k-point for the optics, 43 empty bands, spin-polarised): 46 s on 16 vCPUs (Intel Xeon).", "Together these used 57 vCPU-minutes."]}}